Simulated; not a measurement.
{"formula": "VNi12Cu3", "space_group": "P4/mmm", "property": "relaxed structure and formation energy", "method": {"name": "r²SCAN", "program": "dft", "known_error": "On magnetic metals in our tests, it missed measured formation enthalpies by 0.08 eV per atom and volumes by 2% on average. Its competing phases and elements may have used any of our builds. Put on one zero, their energies agreed within 0.13 meV per atom in nine of ten, but about one magnetic run in fifty ended in another state."}, "notes": ["A learned potential took the relaxation's first steps, and DFT finished it. No distortion of lower symmetry was looked for, except any that an order of spins or orbitals brings, so the crystal may be unstable against one.", "The hull is built from a list of measured and predicted phases of these elements, in the same method. Most of those were relaxed by a learned potential and then loosely by DFT, which in a few left the potential's cell as it was.", "In our tests the cohesive energies of 22 transition metals missed by 0.4 eV per atom on average, and a compound carries its elements' errors in proportion.", "The states at the Fermi level are averaged over about 0.1 eV.", "A label such as Ni1 counts that element's sites, in the structure's order.", "The formation energy is relative to bcc V, ferromagnetic fcc Ni and fcc Cu.", "Our list of phases has no other structure of this formula, so none was compared.", "r²SCAN can give a metal moments that are too large, or that the real one lacks, and can choose the wrong order."], "caution": "Some of these results are doubtful; see the notes after them.", "values": {"formation_energy_eV_per_atom": -0.019, "energy_above_hull_meV_per_atom": 37, "cohesive_energy_eV_per_atom": 4.53, "band_gap_eV": 0.0, "states_at_fermi_level_per_eV_per_atom": 0.85, "unenhanced_sommerfeld_coefficient_mJ_per_K2_per_mol_of_atoms": 2.01, "density_g_per_cm3": 9.15, "volume_Å3_per_atom": 10.73, "magnetic_order": "ferromagnetic", "kind_of_order_is_decided_in_this_method": false, "net_moment_μB_per_formula_unit": 4.96, "dimensions_of_bonding": 3, "is_polar": false, "nearest_neighbours_Å": {"Ni–Ni": 2.46, "V–Ni": 2.46, "Ni–Cu": 2.47}, "neighbours": {"V": "12 Ni (8 at 2.46 and 4 at 2.48 Å) [cuboctahedron]", "Ni1": "8 Ni at 2.46 Å and 4 V at 2.48 Å [cuboctahedron]", "Ni2, Ni3 and Ni5": "8 Ni at 2.47 to 2.49 Å and 4 Cu at 2.47 to 2.48 Å [cuboctahedron]", "Ni4": "2 V at 2.46 Å, 8 Ni (2 at 2.46, 4 at 2.48 and 2 at 2.49 Å) and 2 Cu at 2.50 Å [cuboctahedron]", "Cu1 and Cu2": "12 Ni at 2.47 to 2.50 Å [cuboctahedron]"}, "shortest_distances_of_other_pairs_Å": {"Cu–Cu": 3.48, "V–V": 3.5, "V–Cu": 3.51}, "lowest_mixture_of_other_formulas": [{"formula": "Ni", "share_of_atoms": 0.562}, {"formula": "VNi3", "space_group": "I4/mmm", "share_of_atoms": 0.25, "formation_energy_eV_per_atom": -0.223, "structure_is_from": "the Materials Project"}, {"formula": "Cu", "share_of_atoms": 0.188}], "energy_above_that_mixture_meV_per_atom": 37}, "structure": {"cell": {"a": 3.503, "c": 13.991}, "sites": [["V", "1a", 0, 0, 0], ["Ni", "1c", 0.5, 0.5, 0], ["Ni", "1d", 0.5, 0.5, 0.5], ["Ni", "2h", 0.5, 0.5, 0.2501], ["Ni", "4i", 0, 0.5, 0.1238], ["Ni", "4i", 0, 0.5, 0.3751], ["Cu", "1b", 0, 0, 0.5], ["Cu", "2g", 0, 0, 0.251]], "relaxed_in": "r²SCAN", "before_relaxation": {"source": "a calculated one from the Alexandria database", "space_group": "P4/mmm", "cell": {"a": 3.545, "c": 14.153}, "sites": [["V", "1a", 0, 0, 0], ["Ni", "1c", 0.5, 0.5, 0], ["Ni", "1d", 0.5, 0.5, 0.5], ["Ni", "2h", 0.5, 0.5, 0.25], ["Ni", "4i", 0, 0.5, 0.1233], ["Ni", "4i", 0, 0.5, 0.3751], ["Cu", "1b", 0, 0, 0.5], ["Cu", "2g", 0, 0, 0.2507]]}}, "notes_on_the_results": {"notes": ["The magnetic order is undecided, since the lowest states are too close to rank with confidence."]}, "run_times": {"relaxation_and_ground_state": ["The learned potential PET-OMat, first guess at the structure, which DFT may not use (16 atoms): 9 s on 4 vCPUs (AMD EPYC).", "r²SCAN single point, 13 runs (16 atoms): from 18 s (50 k-points, spin-polarised) to 1.7 min (196 k-points, spin-polarised, light settings) on 4 vCPUs (Intel Xeon), summing to 11 min.", "r²SCAN single point, 24 runs (spin-polarised): from 18 s (16 atoms, 196 k-points, light settings) to 2.8 min (32 atoms, 784 k-points) on 16 vCPUs, summing to 35 min.", "r²SCAN relaxation (16 atoms, 256 k-points, spin-polarised, 5 steps): 80 s on 16 vCPUs (Intel Xeon).", "r²SCAN single point, 5 runs (32 atoms, 100 k-points, spin-polarised, light settings): 87 s to 36 min each on 16 vCPUs (Intel Xeon), summing to 70 min.", "r²SCAN single point, with its SCF unconverged, 2 runs (32 atoms, 100 k-points, spin-polarised, light settings): 3.9 to 4.5 min each on 16 vCPUs.", "r²SCAN single point with band energies (16 atoms, 1,568 k-points, bands at 141 k-points, spin-polarised): 4.4 min on 16 vCPUs (Intel Xeon).", "Together these used 32 vCPU-hours."]}}